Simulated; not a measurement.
{"material": "amorphous Y₀.₇B₀.₃O₁.₅ on GaN", "family": "amorphous insulators on GaN and silicon carbide", "design": {"channel": "GaN", "host": "Y", "guest": "B", "share": 0.3, "nitrogen": 0}, "what": "one periodic stack of amorphous Y₀.₇B₀.₃O₁.₅ and GaN(0001), with two interfaces", "formula": "Ga120Y31B13H18N120O75", "method": "Quenched from the melt with the learned potential PET-MAD, and partly relaxed in r²SCAN with the channel's inner planes held. The barriers use this stack's line-up, HSE06 edges for the channel, and dielectric-dependent PBE0 edges for the vibrating glass. The channel is two mirrored halves, whose backs are capped with hydrogen and face each other across a gap.", "check_against_measurements": {"summary": "Barriers for holes were compared with 18 photoemission values from three groups, mostly of simple oxides on GaN. A change of insulator within one group's values was 0.63 eV off, against 1.03 eV for predicting no change, but among the metal oxides alone it was hardly better than predicting no change. Barriers for electrons failed the same check (1.6 eV off, no better than no change), and oxynitrides, the interface's own dipole and the other properties are unchecked.", "properties": {"barrier for holes": {"bar": "missed, with an error in a change of 0.63 eV, where 0.5 was allowed and predicting no change gives 1.03", "least_change_taken_as_resolved": "0.65 eV"}}, "failed": {"barrier for electrons": "an error in a change of 1.63 eV, against a bar of 0.50 and 1.60 for predicting no change"}}, "known_limit": "Against 12 measured cases on GaN and SiC, ten of this method's conduction edges were within about 0.8 eV, as often high as low. MgO's was about 3 eV too low, and that of an oxide of Al and Ti 1.5 eV too high. So a change in the barrier for electrons between insulators was no better than predicting none.", "caveats": ["By our own rule, a cell is partly crystallised if its cations' strongest Bragg peak is over half a perfect crystal's. Glassy ones have 0.15 to 0.4 of it, and some lie between.", "The hybrid's gaps of these glasses can miss those of real films by about 2 eV either way. Silica's is 9.9 eV against a measured 8.9 (Afanas'ev and Stesmans, 2000), and MgO's barriers on GaN are 2.3 eV for holes and 0.1 for electrons, against a measured 1.2 and 2.8 (Supardan and colleagues, 2019)."], "quench_ps": 14.1, "partly_crystallised": false, "strongest_bragg_peak_of_the_cations": 0.27, "barriers_ev": {"electrons": 2.059, "holes": 1.28}, "r2scan_gap_at_one_k_point_ev": 2.083, "largest_force_left_ev_angstrom": 0.077, "structure_from_learned_potential": {"lattice_angstrom": [[9.567, 5.524, 0.0], [-9.567, 5.524, 0.0], [0.0, 0.0, 45.465]], "sites_fractional": [["Ga", 0.0029, 0.504, 0.6197], ["Ga", 0.1699, 0.8391, 0.6182], ["Ga", 0.001, 0.0035, 0.6165], ["Ga", 0.1665, 0.3304, 0.6167], ["Ga", 0.3374, 0.6712, 0.6177], ["Ga", 0.3416, 0.1747, 0.616], ["Ga", 0.5013, 0.5004, 0.614], ["Ga", 0.6692, 0.8324, 0.6187], ["Ga", 0.5141, 0.0069, 0.6205], ["Ga", 0.6671, 0.3388, 0.6158], ["Ga", 0.8365, 0.6693, 0.6176], ["Ga", 0.8415, 0.1707, 0.6162], ["N", 0.1693, 0.6717, 0.604], ["N", 0.3427, 0.0044, 0.6051], ["N", 0.1709, 0.1676, 0.6024], ["N", 0.332, 0.5011, 0.6034], ["N", 0.5049, 0.8377, 0.6041], ["N", 0.5024, 0.3359, 0.6001], ["N", 0.6697, 0.6687, 0.6027], ["N", 0.8331, 0.9993, 0.6026], ["N", 0.6735, 0.1719, 0.6041], ["N", 0.8376, 0.5028, 0.6035], ["N", 0.0037, 0.8378, 0.6035], ["N", 0.0047, 0.3397, 0.6029], ["Ga", 0.1666, 0.667, 0.5608], ["Ga", 0.3351, 0.0003, 0.561], ["Ga", 0.1673, 0.1669, 0.5597], ["Ga", 0.3325, 0.5001, 0.5601], ["Ga", 0.501, 0.8343, 0.5608], ["Ga", 0.5002, 0.3333, 0.5585], ["Ga", 0.6678, 0.6677, 0.56], ["Ga", 0.8328, 0.9993, 0.56], ["Ga", 0.667, 0.1667, 0.5605], ["Ga", 0.8345, 0.5005, 0.5605], ["Ga", 0.0007, 0.8339, 0.5603], ["Ga", 0.0006, 0.3349, 0.5602], ["N", 0.0, 0.5, 0.5459], ["N", 0.1667, 0.8333, 0.5459], ["N", 0.0, 0.0, 0.5459], ["N", 0.1667, 0.3333, 0.5459], ["N", 0.3333, 0.6667, 0.5459], ["N", 0.3333, 0.1667, 0.5459], ["N", 0.5, 0.5, 0.5459], ["N", 0.6667, 0.8333, 0.5459], ["N", 0.5, 0.0, 0.5459], ["N", 0.6667, 0.3333, 0.5459], ["N", 0.8333, 0.6667, 0.5459], ["N", 0.8333, 0.1667, 0.5459], ["Ga", 0.0, 0.5, 0.5029], ["Ga", 0.1667, 0.8333, 0.5029], ["Ga", 0.0, 0.0, 0.5029], ["Ga", 0.1667, 0.3333, 0.5029], ["Ga", 0.3333, 0.6667, 0.5029], ["Ga", 0.3333, 0.1667, 0.5029], ["Ga", 0.5, 0.5, 0.5029], ["Ga", 0.6667, 0.8333, 0.5029], ["Ga", 0.5, 0.0, 0.5029], ["Ga", 0.6667, 0.3333, 0.5029], ["Ga", 0.8333, 0.6667, 0.5029], ["Ga", 0.8333, 0.1667, 0.5029], ["N", 0.1667, 0.6667, 0.4888], ["N", 0.3333, 1.0, 0.4888], ["N", 0.1667, 0.1667, 0.4888], ["N", 0.3333, 0.5, 0.4888], ["N", 0.5, 0.8333, 0.4888], ["N", 0.5, 0.3333, 0.4888], ["N", 0.6667, 0.6667, 0.4888], ["N", 0.8333, 1.0, 0.4888], ["N", 0.6667, 0.1667, 0.4888], ["N", 0.8333, 0.5, 0.4888], ["N", 0.0, 0.8333, 0.4888], ["N", 1.0, 0.3333, 0.4888], ["Ga", 0.1667, 0.6667, 0.4458], ["Ga", 0.3333, 1.0, 0.4458], ["Ga", 0.1667, 0.1667, 0.4458], ["Ga", 0.3333, 0.5, 0.4458], ["Ga", 0.5, 0.8333, 0.4458], ["Ga", 0.5, 0.3333, 0.4458], ["Ga", 0.6667, 0.6667, 0.4458], ["Ga", 0.8333, 1.0, 0.4458], ["Ga", 0.6667, 0.1667, 0.4458], ["Ga", 0.8333, 0.5, 0.4458], ["Ga", 0.0, 0.8333, 0.4458], ["Ga", 1.0, 0.3333, 0.4458], ["N", 0.0, 0.5, 0.4317], ["N", 0.1667, 0.8333, 0.4317], ["N", 0.0, 0.0, 0.4317], ["N", 0.1667, 0.3333, 0.4317], ["N", 0.3333, 0.6667, 0.4317], ["N", 0.3333, 0.1667, 0.4317], ["N", 0.5, 0.5, 0.4317], ["N", 0.6667, 0.8333, 0.4317], ["N", 0.5, 0.0, 0.4317], ["N", 0.6667, 0.3333, 0.4317], ["N", 0.8333, 0.6667, 0.4317], ["N", 0.8333, 0.1667, 0.4317], ["Ga", 0.0, 0.5, 0.3886], ["Ga", 0.1667, 0.8333, 0.3886], ["Ga", 0.0, 0.0, 0.3886], ["Ga", 0.1667, 0.3333, 0.3886], ["Ga", 0.3333, 0.6667, 0.3886], ["Ga", 0.3333, 0.1667, 0.3886], ["Ga", 0.5, 0.5, 0.3886], ["Ga", 0.6667, 0.8333, 0.3886], ["Ga", 0.5, 0.0, 0.3886], ["Ga", 0.6667, 0.3333, 0.3886], ["Ga", 0.8333, 0.6667, 0.3886], ["Ga", 0.8333, 0.1667, 0.3886], ["N", 0.1667, 0.6667, 0.3745], ["N", 0.3333, 1.0, 0.3745], ["N", 0.1667, 0.1667, 0.3745], ["N", 0.3333, 0.5, 0.3745], ["N", 0.5, 0.8333, 0.3745], ["N", 0.5, 0.3333, 0.3745], ["N", 0.6667, 0.6667, 0.3745], ["N", 0.8333, 1.0, 0.3745], ["N", 0.6667, 0.1667, 0.3745], ["N", 0.8333, 0.5, 0.3745], ["N", 0.0, 0.8333, 0.3745], ["N", 1.0, 0.3333, 0.3745], ["H", 0.3333, 1.0, 0.3521], ["H", 0.1667, 0.1667, 0.3521], ["H", 0.3333, 0.5, 0.3521], ["H", 0.5, 0.8333, 0.3521], ["H", 0.6667, 0.6667, 0.3521], ["H", 0.6667, 0.1667, 0.3521], ["H", 0.8333, 0.5, 0.3521], ["H", 0.0, 0.8333, 0.3521], ["H", 1.0, 0.3333, 0.3521], ["Ga", 0.0028, 0.495, 0.9973], ["Ga", 0.1667, 0.8321, 0.9988], ["Ga", 0.9965, 0.9991, 0.0014], ["Ga", 0.1698, 0.329, 0.0019], ["Ga", 0.3312, 0.6685, 0.9994], ["Ga", 0.3309, 0.1634, 0.0003], ["Ga", 0.4956, 0.4936, 0.002], ["Ga", 0.6644, 0.8302, 0.002], ["Ga", 0.4994, 0.0007, 0.0038], ["Ga", 0.6659, 0.3267, 0.0001], ["Ga", 0.8302, 0.6601, 0.0011], ["Ga", 0.835, 0.1611, 0.0002], ["N", 0.1626, 0.6635, 0.0137], ["N", 0.3294, 0.9981, 0.0148], ["N", 0.1651, 0.1617, 0.0155], ["N", 0.3327, 0.5018, 0.0146], ["N", 0.4972, 0.8318, 0.0148], ["N", 0.5007, 0.3281, 0.0146], ["N", 0.6631, 0.6614, 0.0143], ["N", 0.8306, 0.9961, 0.0155], ["N", 0.6714, 0.165, 0.0147], ["N", 0.8344, 0.4921, 0.0135], ["N", 0.9977, 0.8312, 0.0132], ["N", 0.0015, 0.3298, 0.0131], ["Ga", 0.1658, 0.666, 0.0565], ["Ga", 0.3317, 0.9996, 0.0575], ["Ga", 0.1667, 0.166, 0.0578], ["Ga", 0.3333, 0.501, 0.0574], ["Ga", 0.4992, 0.8324, 0.0575], ["Ga", 0.5003, 0.3322, 0.0573], ["Ga", 0.6665, 0.666, 0.0574], ["Ga", 0.8333, 0.0, 0.0578], ["Ga", 0.6682, 0.1672, 0.0576], ["Ga", 0.8341, 0.4984, 0.0566], ["Ga", 0.0003, 0.8333, 0.0567], ["Ga", 0.0002, 0.3337, 0.0566], ["N", 0.0, 0.5, 0.0712], ["N", 0.1667, 0.8333, 0.0712], ["N", 0.0, 0.0, 0.0712], ["N", 0.1667, 0.3333, 0.0712], ["N", 0.3333, 0.6667, 0.0712], ["N", 0.3333, 0.1667, 0.0712], ["N", 0.5, 0.5, 0.0712], ["N", 0.6667, 0.8333, 0.0712], ["N", 0.5, 0.0, 0.0712], ["N", 0.6667, 0.3333, 0.0712], ["N", 0.8333, 0.6667, 0.0712], ["N", 0.8333, 0.1667, 0.0712], ["Ga", 0.0, 0.5, 0.1142], ["Ga", 0.1667, 0.8333, 0.1142], ["Ga", 0.0, 0.0, 0.1142], ["Ga", 0.1667, 0.3333, 0.1142], ["Ga", 0.3333, 0.6667, 0.1142], ["Ga", 0.3333, 0.1667, 0.1142], ["Ga", 0.5, 0.5, 0.1142], ["Ga", 0.6667, 0.8333, 0.1142], ["Ga", 0.5, 0.0, 0.1142], ["Ga", 0.6667, 0.3333, 0.1142], ["Ga", 0.8333, 0.6667, 0.1142], ["Ga", 0.8333, 0.1667, 0.1142], ["N", 0.1667, 0.6667, 0.1283], ["N", 0.3333, 1.0, 0.1283], ["N", 0.1667, 0.1667, 0.1283], ["N", 0.3333, 0.5, 0.1283], ["N", 0.5, 0.8333, 0.1283], ["N", 0.5, 0.3333, 0.1283], ["N", 0.6667, 0.6667, 0.1283], ["N", 0.8333, 1.0, 0.1283], ["N", 0.6667, 0.1667, 0.1283], ["N", 0.8333, 0.5, 0.1283], ["N", 0.0, 0.8333, 0.1283], ["N", 1.0, 0.3333, 0.1283], ["Ga", 0.1667, 0.6667, 0.1714], ["Ga", 0.3333, 1.0, 0.1714], ["Ga", 0.1667, 0.1667, 0.1714], ["Ga", 0.3333, 0.5, 0.1714], ["Ga", 0.5, 0.8333, 0.1714], ["Ga", 0.5, 0.3333, 0.1714], ["Ga", 0.6667, 0.6667, 0.1714], ["Ga", 0.8333, 1.0, 0.1714], ["Ga", 0.6667, 0.1667, 0.1714], ["Ga", 0.8333, 0.5, 0.1714], ["Ga", 0.0, 0.8333, 0.1714], ["Ga", 1.0, 0.3333, 0.1714], ["N", 0.0, 0.5, 0.1855], ["N", 0.1667, 0.8333, 0.1855], ["N", 0.0, 0.0, 0.1855], ["N", 0.1667, 0.3333, 0.1855], ["N", 0.3333, 0.6667, 0.1855], ["N", 0.3333, 0.1667, 0.1855], ["N", 0.5, 0.5, 0.1855], ["N", 0.6667, 0.8333, 0.1855], ["N", 0.5, 0.0, 0.1855], ["N", 0.6667, 0.3333, 0.1855], ["N", 0.8333, 0.6667, 0.1855], ["N", 0.8333, 0.1667, 0.1855], ["Ga", 0.0, 0.5, 0.2285], ["Ga", 0.1667, 0.8333, 0.2285], ["Ga", 0.0, 0.0, 0.2285], ["Ga", 0.1667, 0.3333, 0.2285], ["Ga", 0.3333, 0.6667, 0.2285], ["Ga", 0.3333, 0.1667, 0.2285], ["Ga", 0.5, 0.5, 0.2285], ["Ga", 0.6667, 0.8333, 0.2285], ["Ga", 0.5, 0.0, 0.2285], ["Ga", 0.6667, 0.3333, 0.2285], ["Ga", 0.8333, 0.6667, 0.2285], ["Ga", 0.8333, 0.1667, 0.2285], ["N", 0.1667, 0.6667, 0.2426], ["N", 0.3333, 1.0, 0.2426], ["N", 0.1667, 0.1667, 0.2426], ["N", 0.3333, 0.5, 0.2426], ["N", 0.5, 0.8333, 0.2426], ["N", 0.5, 0.3333, 0.2426], ["N", 0.6667, 0.6667, 0.2426], ["N", 0.8333, 1.0, 0.2426], ["N", 0.6667, 0.1667, 0.2426], ["N", 0.8333, 0.5, 0.2426], ["N", 0.0, 0.8333, 0.2426], ["N", 1.0, 0.3333, 0.2426], ["H", 0.3333, 1.0, 0.265], ["H", 0.1667, 0.1667, 0.265], ["H", 0.3333, 0.5, 0.265], ["H", 0.5, 0.8333, 0.265], ["H", 0.6667, 0.6667, 0.265], ["H", 0.6667, 0.1667, 0.265], ["H", 0.8333, 0.5, 0.265], ["H", 0.0, 0.8333, 0.265], ["H", 1.0, 0.3333, 0.265], ["O", 0.0165, 0.5165, 0.6603], ["O", 0.5475, 0.0155, 0.6624], ["Y", 0.0563, 0.1294, 0.8183], ["Y", 0.9281, 0.87, 0.7435], ["O", 0.1809, 0.6682, 0.7096], ["Y", 0.9531, 0.4017, 0.8068], ["O", 0.0179, 0.4873, 0.9556], ["O", 0.7515, 0.2511, 0.8726], ["B", 0.5706, 0.1506, 0.9471], ["O", 0.218, 0.1716, 0.73], ["O", 0.6472, 0.2862, 0.9582], ["O", 0.8171, 0.4821, 0.9093], ["B", 0.3401, 0.3255, 0.9513], ["O", 0.2085, 0.3283, 0.9619], ["B", 0.7926, 0.2622, 0.7332], ["O", 0.3792, 0.0402, 0.7065], ["B", 0.6056, 0.6125, 0.8607], ["O", 0.3324, 0.3307, 0.9194], ["Y", 0.9914, 0.6567, 0.9355], ["O", 0.0105, 0.0579, 0.774], ["Y", 0.1995, 0.6221, 0.7557], ["O", 0.1305, 0.4007, 0.7847], ["O", 0.1599, 0.7619, 0.9003], ["O", 0.6227, 0.3389, 0.6548], ["O", 0.1736, 0.859, 0.6596], ["O", 0.1717, 0.8322, 0.9586], ["O", 0.0996, 0.932, 0.8242], ["Y", 0.0497, 0.2371, 0.7448], ["O", 0.9866, 0.1522, 0.6988], ["O", 0.8477, 0.1502, 0.9588], ["O", 0.0534, 0.3679, 0.9], ["O", 0.7119, 0.1315, 0.7206], ["Y", 0.6605, 0.6423, 0.6846], ["O", 0.6306, 0.0119, 0.8296], ["Y", 0.7777, 0.4999, 0.7575], ["B", 0.4782, 0.74, 0.8893], ["Y", 0.2265, 0.4921, 0.9324], ["O", 0.4876, 0.4802, 0.7764], ["O", 0.58, 0.1237, 0.9183], ["O", 0.1346, 0.2991, 0.658], ["B", 0.0047, 0.1706, 0.6667], ["O", 0.9853, 0.0306, 0.9611], ["Y", 0.8185, 0.8648, 0.8823], ["O", 0.3675, 0.2152, 0.6566], ["O", 0.5867, 0.7302, 0.8721], ["O", 0.0925, 0.8848, 0.7168], ["Y", 0.3026, 0.0391, 0.7506], ["Y", 0.1973, 0.649, 0.8617], ["O", 0.4667, 0.4527, 0.9618], ["B", 0.0977, 0.3264, 0.8747], ["Y", 0.1849, 0.4967, 0.6825], ["Y", 0.3748, 0.3415, 0.8678], ["O", 0.2746, 0.6616, 0.82], ["O", 0.7507, 0.8673, 0.7245], ["B", 0.1575, 0.8873, 0.8979], ["B", 0.8982, 0.0693, 0.9462], ["O", 0.2954, 0.9083, 0.8409], ["O", 0.8353, 0.9915, 0.8442], ["Y", 0.8319, 0.289, 0.9163], ["Y", 0.3347, 0.5042, 0.8072], ["O", 0.4362, 0.8421, 0.8804], ["B", 0.2407, 0.9694, 0.8227], ["Y", 0.9239, 0.703, 0.8156], ["O", 0.3219, 0.1907, 0.9601], ["Y", 0.5864, 0.2066, 0.6941], ["Y", 0.1429, 0.104, 0.9217], ["Y", 0.3984, 0.383, 0.7325], ["O", 0.7324, 0.4261, 0.808], ["O", 0.9725, 0.5664, 0.8439], ["O", 0.3334, 0.0627, 0.8022], ["Y", 0.5333, 0.0754, 0.8672], ["O", 0.0115, 0.0428, 0.6567], ["O", 0.1283, 0.2182, 0.8772], ["O", 0.4995, 0.4758, 0.654], ["O", 0.5019, 0.5302, 0.8395], ["Y", 0.7475, 0.9995, 0.6884], ["O", 0.896, 0.0536, 0.9165], ["B", 0.7739, 0.0599, 0.8299], ["O", 0.495, 0.2506, 0.7564], ["O", 0.5065, 0.6008, 0.7185], ["O", 0.8048, 0.7122, 0.7781], ["O", 0.6721, 0.8193, 0.6592], ["O", 0.8766, 0.2891, 0.757], ["O", 0.5132, 0.3631, 0.6961], ["O", 0.1268, 0.4049, 0.8498], ["O", 0.3252, 0.6808, 0.9591], ["O", 0.669, 0.8504, 0.9627], ["O", 0.9907, 0.5885, 0.7777], ["O", 0.5401, 0.8004, 0.9195], ["Y", 0.7394, 0.4376, 0.8602], ["O", 0.8437, 0.6748, 0.6576], ["Y", 0.6452, 0.5089, 0.9302], ["Y", 0.3411, 0.8512, 0.6828], ["O", 0.8765, 0.1666, 0.656], ["O", 0.03, 0.8828, 0.8992], ["O", 0.3404, 0.6754, 0.6584], ["O", 0.8174, 0.6233, 0.962], ["O", 0.7138, 0.735, 0.9234], ["Y", 0.4179, 0.8667, 0.8033], ["B", 0.6407, 0.7916, 0.9357], ["B", 0.4973, 0.3509, 0.6642], ["O", 0.2777, 0.0108, 0.9027], ["O", 0.8714, 0.1794, 0.8162], ["O", 0.7601, 0.6752, 0.8521], ["O", 0.5887, 0.5067, 0.8845], ["O", 0.2948, 0.8467, 0.7653], ["O", 0.3451, 0.6059, 0.8931], ["Y", 0.3713, 0.8667, 0.9297], ["O", 0.7798, 0.3691, 0.7205], ["O", 0.2133, 0.4383, 0.7275], ["Y", 0.603, 0.7015, 0.7573], ["O", 0.2848, 0.2829, 0.8218], ["Y", 0.4898, 0.3035, 0.8025], ["Y", 0.9897, 0.6737, 0.6886], ["Y", 0.1864, 0.0642, 0.6862], ["O", 0.4923, 0.0336, 0.964], ["O", 0.5073, 0.2553, 0.8534], ["O", 0.4324, 0.7048, 0.7768], ["O", 0.8173, 0.6442, 0.7202]]}, "structure_after_r2scan": {"lattice_angstrom": [[9.567, 5.524, 0.0], [-9.567, 5.524, 0.0], [0.0, 0.0, 45.465]], "sites_fractional": [["Ga", 0.0022, 0.504, 0.6194], ["Ga", 0.1696, 0.8395, 0.6181], ["Ga", 0.0005, 0.0041, 0.6162], ["Ga", 0.166, 0.3312, 0.6165], ["Ga", 0.336, 0.6713, 0.6179], ["Ga", 0.3409, 0.1756, 0.6158], ["Ga", 0.5013, 0.5015, 0.6141], ["Ga", 0.6686, 0.8329, 0.6184], ["Ga", 0.5125, 0.0066, 0.6203], ["Ga", 0.666, 0.3389, 0.6157], ["Ga", 0.8356, 0.6697, 0.6176], ["Ga", 0.8403, 0.1708, 0.6157], ["N", 0.1686, 0.672, 0.6038], ["N", 0.3422, 0.0054, 0.605], ["N", 0.1703, 0.1685, 0.6022], ["N", 0.3318, 0.5017, 0.6035], ["N", 0.5037, 0.8376, 0.6041], ["N", 0.502, 0.337, 0.6], ["N", 0.6693, 0.6693, 0.6026], ["N", 0.8328, 0.9997, 0.6023], ["N", 0.6723, 0.1721, 0.604], ["N", 0.8368, 0.5032, 0.6035], ["N", 0.0033, 0.8383, 0.6035], ["N", 0.0042, 0.3399, 0.6027], ["Ga", 0.1665, 0.6671, 0.5609], ["Ga", 0.335, 0.0004, 0.5611], ["Ga", 0.1672, 0.167, 0.5597], ["Ga", 0.3325, 0.5003, 0.5602], ["Ga", 0.5008, 0.8343, 0.5609], ["Ga", 0.5002, 0.3336, 0.5586], ["Ga", 0.6678, 0.6678, 0.56], ["Ga", 0.8328, 0.9992, 0.5599], ["Ga", 0.6668, 0.1668, 0.5605], ["Ga", 0.8344, 0.5007, 0.5605], ["Ga", 0.0006, 0.8339, 0.5604], ["Ga", 0.0006, 0.335, 0.5601], ["N", 0.0, 0.5, 0.5459], ["N", 0.1667, 0.8333, 0.5459], ["N", 0.0, 0.0, 0.5459], ["N", 0.1667, 0.3333, 0.5459], ["N", 0.3333, 0.6667, 0.5459], ["N", 0.3333, 0.1667, 0.5459], ["N", 0.5, 0.5, 0.5459], ["N", 0.6667, 0.8333, 0.5459], ["N", 0.5, 0.0, 0.5459], ["N", 0.6667, 0.3333, 0.5459], ["N", 0.8333, 0.6667, 0.5459], ["N", 0.8333, 0.1667, 0.5459], ["Ga", 0.0, 0.5, 0.5029], ["Ga", 0.1667, 0.8333, 0.5029], ["Ga", 0.0, 0.0, 0.5029], ["Ga", 0.1667, 0.3333, 0.5029], ["Ga", 0.3333, 0.6667, 0.5029], ["Ga", 0.3333, 0.1667, 0.5029], ["Ga", 0.5, 0.5, 0.5029], ["Ga", 0.6667, 0.8333, 0.5029], ["Ga", 0.5, 0.0, 0.5029], ["Ga", 0.6667, 0.3333, 0.5029], ["Ga", 0.8333, 0.6667, 0.5029], ["Ga", 0.8333, 0.1667, 0.5029], ["N", 0.1667, 0.6667, 0.4888], ["N", 0.3333, 1.0, 0.4888], ["N", 0.1667, 0.1667, 0.4888], ["N", 0.3333, 0.5, 0.4888], ["N", 0.5, 0.8333, 0.4888], ["N", 0.5, 0.3333, 0.4888], ["N", 0.6667, 0.6667, 0.4888], ["N", 0.8333, 1.0, 0.4888], ["N", 0.6667, 0.1667, 0.4888], ["N", 0.8333, 0.5, 0.4888], ["N", 0.0, 0.8333, 0.4888], ["N", 1.0, 0.3333, 0.4888], ["Ga", 0.1667, 0.6667, 0.4458], ["Ga", 0.3333, 1.0, 0.4458], ["Ga", 0.1667, 0.1667, 0.4458], ["Ga", 0.3333, 0.5, 0.4458], ["Ga", 0.5, 0.8333, 0.4458], ["Ga", 0.5, 0.3333, 0.4458], ["Ga", 0.6667, 0.6667, 0.4458], ["Ga", 0.8333, 1.0, 0.4458], ["Ga", 0.6667, 0.1667, 0.4458], ["Ga", 0.8333, 0.5, 0.4458], ["Ga", 0.0, 0.8333, 0.4458], ["Ga", 1.0, 0.3333, 0.4458], ["N", 0.0, 0.5, 0.4317], ["N", 0.1667, 0.8333, 0.4317], ["N", 0.0, 0.0, 0.4317], ["N", 0.1667, 0.3333, 0.4317], ["N", 0.3333, 0.6667, 0.4317], ["N", 0.3333, 0.1667, 0.4317], ["N", 0.5, 0.5, 0.4317], ["N", 0.6667, 0.8333, 0.4317], ["N", 0.5, 0.0, 0.4317], ["N", 0.6667, 0.3333, 0.4317], ["N", 0.8333, 0.6667, 0.4317], ["N", 0.8333, 0.1667, 0.4317], ["Ga", 0.0, 0.5, 0.3886], ["Ga", 0.1667, 0.8333, 0.3886], ["Ga", 0.0, 0.0, 0.3886], ["Ga", 0.1667, 0.3333, 0.3886], ["Ga", 0.3333, 0.6667, 0.3886], ["Ga", 0.3333, 0.1667, 0.3886], ["Ga", 0.5, 0.5, 0.3886], ["Ga", 0.6667, 0.8333, 0.3886], ["Ga", 0.5, 0.0, 0.3886], ["Ga", 0.6667, 0.3333, 0.3886], ["Ga", 0.8333, 0.6667, 0.3886], ["Ga", 0.8333, 0.1667, 0.3886], ["N", 0.1667, 0.6667, 0.3745], ["N", 0.3333, 1.0, 0.3745], ["N", 0.1667, 0.1667, 0.3745], ["N", 0.3333, 0.5, 0.3745], ["N", 0.5, 0.8333, 0.3745], ["N", 0.5, 0.3333, 0.3745], ["N", 0.6667, 0.6667, 0.3745], ["N", 0.8333, 1.0, 0.3745], ["N", 0.6667, 0.1667, 0.3745], ["N", 0.8333, 0.5, 0.3745], ["N", 0.0, 0.8333, 0.3745], ["N", 1.0, 0.3333, 0.3745], ["H", 0.3333, 1.0, 0.3521], ["H", 0.1667, 0.1667, 0.3521], ["H", 0.3333, 0.5, 0.3521], ["H", 0.5, 0.8333, 0.3521], ["H", 0.6667, 0.6667, 0.3521], ["H", 0.6667, 0.1667, 0.3521], ["H", 0.8333, 0.5, 0.3521], ["H", 0.0, 0.8333, 0.3521], ["H", 1.0, 0.3333, 0.3521], ["Ga", 0.0013, 0.4949, 0.997], ["Ga", 0.1652, 0.8319, 0.9982], ["Ga", 0.9948, 0.9994, 0.0008], ["Ga", 0.1678, 0.3289, 0.0016], ["Ga", 0.3299, 0.6686, 0.9989], ["Ga", 0.329, 0.1633, 0.9995], ["Ga", 0.4936, 0.4933, 0.0015], ["Ga", 0.6625, 0.8303, 0.0013], ["Ga", 0.4974, 0.0001, 0.0033], ["Ga", 0.664, 0.3259, 0.9996], ["Ga", 0.8287, 0.6603, 0.0005], ["Ga", 0.8329, 0.161, 1.0], ["N", 0.1614, 0.6635, 0.0135], ["N", 0.328, 0.9983, 0.0145], ["N", 0.1637, 0.1617, 0.0151], ["N", 0.3312, 0.5017, 0.0144], ["N", 0.4958, 0.8318, 0.0146], ["N", 0.4992, 0.3279, 0.0142], ["N", 0.6616, 0.6614, 0.0139], ["N", 0.829, 0.996, 0.0152], ["N", 0.6693, 0.1645, 0.0145], ["N", 0.8326, 0.492, 0.0131], ["N", 0.9964, 0.8315, 0.0128], ["N", 0.9998, 0.3297, 0.013], ["Ga", 0.1657, 0.6661, 0.0563], ["Ga", 0.3314, 0.9997, 0.0572], ["Ga", 0.1665, 0.1659, 0.0575], ["Ga", 0.3331, 0.5011, 0.0572], ["Ga", 0.4989, 0.8324, 0.0574], ["Ga", 0.5, 0.3322, 0.0571], ["Ga", 0.6662, 0.666, 0.0571], ["Ga", 0.8331, 0.9999, 0.0576], ["Ga", 0.6678, 0.1671, 0.0574], ["Ga", 0.8339, 0.4984, 0.0564], ["Ga", 0.0002, 0.8334, 0.0564], ["Ga", 0.0, 0.3337, 0.0566], ["N", 0.0, 0.5, 0.0712], ["N", 0.1667, 0.8333, 0.0712], ["N", 0.0, 0.0, 0.0712], ["N", 0.1667, 0.3333, 0.0712], ["N", 0.3333, 0.6667, 0.0712], ["N", 0.3333, 0.1667, 0.0712], ["N", 0.5, 0.5, 0.0712], ["N", 0.6667, 0.8333, 0.0712], ["N", 0.5, 0.0, 0.0712], ["N", 0.6667, 0.3333, 0.0712], ["N", 0.8333, 0.6667, 0.0712], ["N", 0.8333, 0.1667, 0.0712], ["Ga", 0.0, 0.5, 0.1142], ["Ga", 0.1667, 0.8333, 0.1142], ["Ga", 0.0, 0.0, 0.1142], ["Ga", 0.1667, 0.3333, 0.1142], ["Ga", 0.3333, 0.6667, 0.1142], ["Ga", 0.3333, 0.1667, 0.1142], ["Ga", 0.5, 0.5, 0.1142], ["Ga", 0.6667, 0.8333, 0.1142], ["Ga", 0.5, 0.0, 0.1142], ["Ga", 0.6667, 0.3333, 0.1142], ["Ga", 0.8333, 0.6667, 0.1142], ["Ga", 0.8333, 0.1667, 0.1142], ["N", 0.1667, 0.6667, 0.1283], ["N", 0.3333, 1.0, 0.1283], ["N", 0.1667, 0.1667, 0.1283], ["N", 0.3333, 0.5, 0.1283], ["N", 0.5, 0.8333, 0.1283], ["N", 0.5, 0.3333, 0.1283], ["N", 0.6667, 0.6667, 0.1283], ["N", 0.8333, 1.0, 0.1283], ["N", 0.6667, 0.1667, 0.1283], ["N", 0.8333, 0.5, 0.1283], ["N", 0.0, 0.8333, 0.1283], ["N", 1.0, 0.3333, 0.1283], ["Ga", 0.1667, 0.6667, 0.1714], ["Ga", 0.3333, 1.0, 0.1714], ["Ga", 0.1667, 0.1667, 0.1714], ["Ga", 0.3333, 0.5, 0.1714], ["Ga", 0.5, 0.8333, 0.1714], ["Ga", 0.5, 0.3333, 0.1714], ["Ga", 0.6667, 0.6667, 0.1714], ["Ga", 0.8333, 1.0, 0.1714], ["Ga", 0.6667, 0.1667, 0.1714], ["Ga", 0.8333, 0.5, 0.1714], ["Ga", 0.0, 0.8333, 0.1714], ["Ga", 1.0, 0.3333, 0.1714], ["N", 0.0, 0.5, 0.1855], ["N", 0.1667, 0.8333, 0.1855], ["N", 0.0, 0.0, 0.1855], ["N", 0.1667, 0.3333, 0.1855], ["N", 0.3333, 0.6667, 0.1855], ["N", 0.3333, 0.1667, 0.1855], ["N", 0.5, 0.5, 0.1855], ["N", 0.6667, 0.8333, 0.1855], ["N", 0.5, 0.0, 0.1855], ["N", 0.6667, 0.3333, 0.1855], ["N", 0.8333, 0.6667, 0.1855], ["N", 0.8333, 0.1667, 0.1855], ["Ga", 0.0, 0.5, 0.2285], ["Ga", 0.1667, 0.8333, 0.2285], ["Ga", 0.0, 0.0, 0.2285], ["Ga", 0.1667, 0.3333, 0.2285], ["Ga", 0.3333, 0.6667, 0.2285], ["Ga", 0.3333, 0.1667, 0.2285], ["Ga", 0.5, 0.5, 0.2285], ["Ga", 0.6667, 0.8333, 0.2285], ["Ga", 0.5, 0.0, 0.2285], ["Ga", 0.6667, 0.3333, 0.2285], ["Ga", 0.8333, 0.6667, 0.2285], ["Ga", 0.8333, 0.1667, 0.2285], ["N", 0.1667, 0.6667, 0.2426], ["N", 0.3333, 1.0, 0.2426], ["N", 0.1667, 0.1667, 0.2426], ["N", 0.3333, 0.5, 0.2426], ["N", 0.5, 0.8333, 0.2426], ["N", 0.5, 0.3333, 0.2426], ["N", 0.6667, 0.6667, 0.2426], ["N", 0.8333, 1.0, 0.2426], ["N", 0.6667, 0.1667, 0.2426], ["N", 0.8333, 0.5, 0.2426], ["N", 0.0, 0.8333, 0.2426], ["N", 1.0, 0.3333, 0.2426], ["H", 0.3333, 1.0, 0.265], ["H", 0.1667, 0.1667, 0.265], ["H", 0.3333, 0.5, 0.265], ["H", 0.5, 0.8333, 0.265], ["H", 0.6667, 0.6667, 0.265], ["H", 0.6667, 0.1667, 0.265], ["H", 0.8333, 0.5, 0.265], ["H", 0.0, 0.8333, 0.265], ["H", 1.0, 0.3333, 0.265], ["O", 0.0145, 0.5162, 0.66], ["O", 0.5433, 0.0144, 0.662], ["Y", 0.0518, 0.1405, 0.8164], ["Y", 0.9239, 0.8638, 0.7434], ["O", 0.1771, 0.6679, 0.7095], ["Y", 0.9611, 0.407, 0.8078], ["O", 0.0149, 0.4879, 0.9552], ["O", 0.7486, 0.2493, 0.8728], ["B", 0.5654, 0.1475, 0.9467], ["O", 0.215, 0.1724, 0.7294], ["O", 0.6445, 0.2831, 0.9577], ["O", 0.8122, 0.4816, 0.9091], ["B", 0.3348, 0.3251, 0.9509], ["O", 0.204, 0.3285, 0.9615], ["B", 0.7867, 0.2555, 0.7335], ["O", 0.3748, 0.0433, 0.7059], ["B", 0.5975, 0.6092, 0.8607], ["O", 0.3255, 0.331, 0.9189], ["Y", 0.9876, 0.6557, 0.9349], ["O", 0.0007, 0.0502, 0.7731], ["Y", 0.199, 0.6281, 0.7557], ["O", 0.1177, 0.3563, 0.7885], ["O", 0.1537, 0.7638, 0.8992], ["O", 0.6194, 0.3369, 0.6546], ["O", 0.1743, 0.8595, 0.6594], ["O", 0.1686, 0.8309, 0.9579], ["O", 0.0901, 0.9299, 0.8219], ["Y", 0.0447, 0.232, 0.7448], ["O", 0.9846, 0.1549, 0.6983], ["O", 0.8422, 0.1496, 0.9585], ["O", 0.0479, 0.3676, 0.9], ["O", 0.7055, 0.1248, 0.7208], ["Y", 0.6616, 0.6467, 0.6857], ["O", 0.6216, 0.0118, 0.8284], ["Y", 0.7766, 0.4947, 0.7575], ["B", 0.4728, 0.7429, 0.8885], ["Y", 0.2219, 0.4923, 0.932], ["O", 0.4801, 0.4776, 0.7767], ["O", 0.5718, 0.1218, 0.9177], ["O", 0.1313, 0.302, 0.6575], ["B", 0.0028, 0.1718, 0.6664], ["O", 0.9802, 0.0296, 0.9604], ["Y", 0.8107, 0.8658, 0.8814], ["O", 0.3642, 0.2187, 0.6561], ["O", 0.578, 0.7276, 0.8712], ["O", 0.0904, 0.8845, 0.7165], ["Y", 0.301, 0.0413, 0.7505], ["Y", 0.1923, 0.6543, 0.8598], ["O", 0.4628, 0.4524, 0.9612], ["B", 0.0951, 0.3282, 0.875], ["Y", 0.1799, 0.4955, 0.6834], ["Y", 0.3702, 0.3347, 0.8678], ["O", 0.2385, 0.6426, 0.8148], ["O", 0.7474, 0.857, 0.7226], ["B", 0.1493, 0.8882, 0.8969], ["B", 0.8918, 0.068, 0.9459], ["O", 0.274, 0.8895, 0.8395], ["O", 0.8257, 0.9905, 0.8431], ["Y", 0.8272, 0.2883, 0.9169], ["Y", 0.3267, 0.497, 0.8076], ["O", 0.432, 0.8433, 0.8779], ["B", 0.2282, 0.961, 0.8218], ["Y", 0.9113, 0.6988, 0.8161], ["O", 0.3175, 0.1902, 0.9593], ["Y", 0.5839, 0.2063, 0.6938], ["Y", 0.1347, 0.1053, 0.9208], ["Y", 0.3951, 0.3824, 0.733], ["O", 0.7301, 0.4322, 0.808], ["O", 0.9665, 0.5656, 0.8439], ["O", 0.3292, 0.0546, 0.8022], ["Y", 0.5329, 0.0775, 0.8672], ["O", 0.0126, 0.0455, 0.6563], ["O", 0.1226, 0.2179, 0.8769], ["O", 0.5027, 0.4799, 0.6541], ["O", 0.4933, 0.5251, 0.8396], ["Y", 0.7468, 0.9991, 0.6882], ["O", 0.8884, 0.053, 0.9161], ["B", 0.7655, 0.0617, 0.8297], ["O", 0.4916, 0.2513, 0.7564], ["O", 0.5032, 0.5996, 0.7193], ["O", 0.7992, 0.7053, 0.7774], ["O", 0.6712, 0.8202, 0.6587], ["O", 0.8741, 0.285, 0.7568], ["O", 0.5095, 0.3616, 0.6961], ["O", 0.1285, 0.4091, 0.8503], ["O", 0.3245, 0.6818, 0.9585], ["O", 0.6629, 0.8513, 0.9621], ["O", 0.9895, 0.5827, 0.7763], ["O", 0.5402, 0.8106, 0.918], ["Y", 0.7363, 0.4364, 0.8604], ["O", 0.8417, 0.6755, 0.6575], ["Y", 0.6414, 0.511, 0.93], ["Y", 0.3392, 0.8515, 0.6838], ["O", 0.8731, 0.1641, 0.6553], ["O", 0.0207, 0.8817, 0.8982], ["O", 0.333, 0.6744, 0.6585], ["O", 0.8151, 0.6259, 0.9613], ["O", 0.705, 0.7345, 0.9225], ["Y", 0.4092, 0.8635, 0.8032], ["B", 0.635, 0.7944, 0.935], ["B", 0.4957, 0.3525, 0.6644], ["O", 0.2687, 0.0137, 0.9005], ["O", 0.8623, 0.1842, 0.8171], ["O", 0.7518, 0.6742, 0.8516], ["O", 0.5833, 0.5049, 0.8843], ["O", 0.3064, 0.852, 0.7625], ["O", 0.3385, 0.6128, 0.8935], ["Y", 0.3646, 0.8648, 0.9289], ["O", 0.7734, 0.362, 0.7206], ["O", 0.2076, 0.4409, 0.7295], ["Y", 0.5992, 0.6987, 0.7585], ["O", 0.2842, 0.2771, 0.8223], ["Y", 0.4873, 0.3026, 0.8028], ["Y", 0.9883, 0.674, 0.6884], ["Y", 0.1859, 0.0661, 0.6861], ["O", 0.4872, 0.0296, 0.9634], ["O", 0.5066, 0.2539, 0.8529], ["O", 0.4317, 0.7044, 0.7788], ["O", 0.8168, 0.6393, 0.72]]}, "definitions": "The barrier for holes is the channel's valence edge less the insulator's, and that for electrons is the insulator's conduction edge less the channel's. By our own rule, the glass's valence edge passes over one filled level for every 20 anions, which in oxides usually puts it 0.2 to 0.7 eV under the highest, and with nitrogen can put it further. Its conduction edge passes over up to as many empty levels that are spread over fewer than ten atoms.", "run_times": ["r²SCAN and HSE06 on the channel's crystal (4 atoms): 11 s on 16 vCPUs (Intel Xeon).", "melt, quench and vibrations of the glass with PET-MAD, 6 runs (100 atoms): 1,463 to 1,581 s each on 4 vCPUs (AMD EPYC).", "r²SCAN relaxation of the glass in the DFT code, 6 runs (100 atoms): 143 to 268 s each on 16 vCPUs (AMD EPYC).", "levels of the glass in the DFT code, once with HSE06 and twice with dielectric-dependent PBE0, 6 runs (100 atoms): 179 to 656 s each on 16 vCPUs (AMD EPYC, Intel Xeon).", "melt and quench of the insulator on the channel with PET-MAD, 10 runs (287 atoms): 721 to 3,861 s each on 16 vCPUs (AMD EPYC, Intel Xeon).", "r²SCAN relaxation of the stack in the DFT code, 10 runs (377 atoms): 347 to 742 s each on 16 vCPUs (AMD EPYC, Intel Xeon)."]}